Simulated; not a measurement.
{"formula": "CaAg", "space_group": "Cmcm", "property": "electron–phonon coupling and superconductivity", "method": {"name": "Harmonic phonons and their coupling to the electrons by linear response in r²SCAN, without spin–orbit coupling, and then the isotropic Eliashberg equations, with an assumed μ* of 0.13, the conventional value (arXiv:cond-mat/9604124), which we take at the phonons' root mean square energy", "program": "dft", "known_error": "In our tests on 39 superconductors it gave 0.3 to 5.5 times the measured transition temperature, and typically 1.3 times, on 20 its λ was typically 1.5 times the value inferred from experiment, and a few metals that hardly superconduct, or don't, got transitions of up to 12 K."}, "notes": ["The mesh of phonons stands for a supercell 11 Å wide. The electrons' smearing of 0.4 eV, with which the phonons were calculated, can hide a weak charge-density wave. For the sums over the Fermi surface, the phonons and their coupling were interpolated onto a much denser mesh.", "A transition temperature of zero means that none was found down to 0.1 K."], "caution": "Some of these results are doubtful; see the notes after them.", "values": {"electron_phonon_coupling_lambda": 0.27, "lambda_by_the_element_that_moves": {"Ca": 0.11, "Ag": 0.16}, "three_lowest_branches_share_of_lambda_percent": 45, "most_strongly_coupled_share_of_the_zone_that_gives_half_of_lambda_percent": 39, "superconducting_temperature_K": 0.0, "superconducting_temperature_at_other_mu_star_K": {"0.10": 0, "0.16": 0}, "superconducting_temperature_anisotropic_K": 0.0, "sommerfeld_coefficient_with_phonon_enhancement_mJ_per_K2_per_mol_of_formula_units": 4.1, "states_of_both_spins_at_fermi_level_per_eV_per_atom": 0.68, "plasma_energy_eV": 5.1, "root_mean_square_fermi_speed_1e6_m_per_s": 0.62, "coupling_weighted_logarithmic_mean_phonon_energy_meV": 9.6, "coupling_weighted_root_mean_square_phonon_energy_meV": 13, "lambda_times_mean_square_phonon_energy_meV2": 46, "phonon_energy_below_which_half_of_lambda_lies_meV": 9.3, "highest_phonon_energy_meV": 22}, "structure": {"cell": {"a": 4.103, "b": 11.287, "c": 4.63}, "sites": [["Ca", "4c", 0, 0.1416, 0.25], ["Ag", "4c", 0, 0.4267, 0.25]], "relaxed_in": "r²SCAN", "starting_structure": "a measured one from the Crystallography Open Database"}, "ground_state": {"method": "r²SCAN", "program": "dft", "energy_above_hull_meV_per_atom": 0, "magnetic_order": "none"}, "notes_on_the_results": {"notes": ["The density of states is averaged over much less than 0.1 eV, and a mean over that range differs from it.", "With an eighth of the points on the mesh for the Fermi surface, λ comes out 1% lower. The full mesh's density of states is within 3% of the converged one. The phonons' own mesh wasn't refined. The phonons were calculated directly at none of the wavevectors that would double the primitive cell, so an instability there could be missed."]}, "run_times": {"this_property": ["r²SCAN single point (4 atoms, 96 k-points): 4 s on 4 vCPUs (AMD EPYC).", "r²SCAN relaxation (4 atoms, 420 k-points, 4 steps): 11 s on 4 vCPUs (AMD EPYC).", "r²SCAN relaxation (4 atoms, 1,944 k-points, 4 steps): 12 s on 16 vCPUs (AMD EPYC).", "r²SCAN DFPT electron–phonon coupling with its ground state, Boltzmann resistivity and Eliashberg equations (4 atoms, 405 k-points, 15-point q-mesh, 7,680-point fine k- and q-mesh): 17 min on 60 vCPUs (Intel Xeon).", "Together these used 17 vCPU-hours."]}}